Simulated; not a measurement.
{"formula": "AcMg2H7", "space_group": "P4_12_12", "property": "electric field gradients and quadrupole couplings", "method": {"name": "r²SCAN", "program": "dft", "known_error": "In our tests on 74 crystals, 83 quadrupole couplings of various elements lay typically 10% from the measured ones, and within 25% four times in five, though small ones can be far off."}, "notes": ["The gradients are for atoms at rest. Vzz is the tensor's principal value of largest size. A coupling is the size of eQVzz/h, for the isotope's tabulated quadrupole moment Q (Stone, IAEA, INDC(NDS)-0833, 2021). A site's number counts its element's sites in the structure's order.", "We haven't compared a gradient at Ac with measurement, so the known error doesn't cover it.", "Our tests had no ²H.", "The values leave out spin–orbit coupling.", "The remaining notes are on the crystal's structure and ground state.", "The gap in r²SCAN is typically 20 to 30% too narrow, by our tests."], "caution": "Some of these results are doubtful; see the notes after them.", "structure": {"cell": {"a": 6.467, "c": 9.808}, "sites": [["Ac", "4a", 0.2291, 0.2291, 0], ["Mg", "8b", 0.0173, 0.7372, 0.8977], ["H", "4a", 0.7372, 0.7372, 0], ["H", "8b", 0.0244, 0.9647, 0.1207], ["H", "8b", 0.0537, 0.5621, 0.0739], ["H", "8b", 0.1755, 0.7067, 0.5088]], "relaxed_in": "r²SCAN", "starting_structure": "a guess, made by putting other elements into another crystal's structure, and relaxing or resizing it with learned potentials"}, "values": {"sites": {"Ac": {"Vzz_1e21_V_per_m2": 9.21, "asymmetry": 0.63}, "Mg": {"Vzz_1e21_V_per_m2": -0.75, "asymmetry": 0.69, "Vzz_axis": "at right angles to c (towards a neighbouring H)", "isotope": "25Mg", "quadrupole_coupling_size_MHz": 3.6, "highest_NQR_line_MHz": 1.0}, "H1": {"Vzz_1e21_V_per_m2": 0.153, "asymmetry": 0.06, "isotope": "2H", "quadrupole_coupling_size_MHz": 0.011, "highest_NQR_line_MHz": 0.008}, "H2": {"Vzz_1e21_V_per_m2": 0.4, "asymmetry": 0.96, "isotope": "2H", "quadrupole_coupling_size_MHz": 0.028, "highest_NQR_line_MHz": 0.028}, "H3": {"Vzz_1e21_V_per_m2": -0.068, "asymmetry": 0.69, "isotope": "2H", "quadrupole_coupling_size_MHz": 0.0047, "highest_NQR_line_MHz": 0.0043}, "H4": {"Vzz_1e21_V_per_m2": 0.157, "asymmetry": 0.78, "isotope": "2H", "quadrupole_coupling_size_MHz": 0.011, "highest_NQR_line_MHz": 0.01}}}, "ground_state": {"method": "r²SCAN", "program": "dft", "energy_above_hull_meV_per_atom": 4, "magnetic_order": "none"}, "notes_on_the_results": {"notes": ["Where the asymmetry is near 1, Vzz's sign and axis say little."]}, "run_times": {"this_property": ["r²SCAN single point with electric field gradients (40 atoms, 96 k-points): 16 s on 16 vCPUs (Intel Xeon)."]}}